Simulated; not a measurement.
{"formula": "Ba2NiSb2", "space_group": "Ibam", "property": "relaxed structure and formation energy", "method": {"name": "r²SCAN+rVV10", "program": "dft"}, "notes": ["A learned potential took the relaxation's first steps, and DFT finished it. No distortion of lower symmetry was looked for, except any that an order of spins or orbitals brings, so the crystal may be unstable against one.", "The values with spin–orbit coupling rest on a further run, with no atom moved and the spins started along c. All the others leave it out.", "The hull is built from a list of measured and predicted phases of these elements, in the same method. Most of those were relaxed by a learned potential and then loosely by DFT, which in a few left the potential's cell as it was.", "In our tests the cohesive energies of 22 transition metals missed by 0.4 eV per atom on average, and a compound carries its elements' errors in proportion.", "The states at the Fermi level are averaged over about 0.1 eV.", "The formation energy is relative to bcc Ba, ferromagnetic fcc Ni and rhombohedral Sb.", "Our list of phases has no other structure of this formula, so none was compared."], "caution": "Some of these results are doubtful; see the notes after them.", "structure": {"cell": {"a": 7.113, "b": 14.068, "c": 6.698}, "sites": [["Ba", "8j", 0.1921, 0.3606, 0], ["Ni", "4a", 0, 0, 0.25], ["Sb", "8j", 0.1851, 0.1014, 0]], "relaxed_in": "r²SCAN+rVV10", "before_relaxation": {"source": "a calculated one from the Open Quantum Materials Database", "space_group": "Ibam", "cell": {"a": 7.179, "b": 14.189, "c": 6.746}, "sites": [["Ba", "8j", 0.1954, 0.3605, 0], ["Ni", "4a", 0, 0, 0.25], ["Sb", "8j", 0.1866, 0.1008, 0]]}}, "values": {"formation_energy_eV_per_atom": -0.871, "energy_above_hull_meV_per_atom": 121, "cohesive_energy_eV_per_atom": 3.86, "band_gap_eV": 0.0, "states_at_fermi_level_per_eV_per_atom": 0.85, "unenhanced_sommerfeld_coefficient_mJ_per_K2_per_mol_of_atoms": 2.01, "density_g_per_cm3": 5.72, "volume_Å3_per_atom": 33.51, "magnetic_order": "antiferromagnetic", "kind_of_order_is_decided_in_this_method": false, "net_moment_μB_per_formula_unit": 0.0, "formation_energy_with_spin_orbit_eV_per_atom": -0.873, "band_gap_with_spin_orbit_eV": 0.0, "states_at_fermi_level_with_spin_orbit_per_eV_per_atom": 0.84, "dimensions_of_bonding": 3, "is_polar": false, "nearest_neighbours_Å": {"Ni–Sb": 2.56, "Ba–Ni": 3.38}, "neighbours": {"Ba": "2 Ni at 3.38 Å, 6 Sb (3 at 3.50, 1 at 3.55 and 2 at 3.65 Å) and 2 Ba at 4.32 Å", "Ni": "4 Sb at 2.56 Å, 2 Ni at 3.35 Å and 4 Ba at 3.38 Å", "Sb": "2 Ni at 2.56 Å (82° apart) and 6 Ba (3 at 3.50, 1 at 3.55 and 2 at 3.65 Å)"}, "shortest_distances_of_other_pairs_Å": {"Sb–Sb": 3.88}, "lowest_mixture_of_other_formulas": [{"formula": "Ba5Sb4", "space_group": "Cmce", "share_of_atoms": 0.6, "formation_energy_eV_per_atom": -1.316, "structure_is_from": "the Materials Project"}, {"formula": "BaNi2Sb2", "space_group": "C2/m", "share_of_atoms": 0.333, "formation_energy_eV_per_atom": -0.608, "structure_is_by_analogy": true}, {"formula": "Ni", "share_of_atoms": 0.067}], "energy_above_that_mixture_meV_per_atom": 121}, "notes_on_the_results": {"notes": ["The magnetic order is undecided, since the lowest states are too close to rank with confidence. DFT often gives a metal weak moments that the real one lacks, so this one's may not be real."], "on_the_method": {"known_error": "On compounds with a large volume per atom in our tests, it missed measured formation enthalpies by 0.06 eV per atom and volumes by 1.7% on average. Its competing phases and elements may have used any of our builds. Put on one zero, their energies agreed within 0.13 meV per atom in nine of ten, but about one magnetic run in fifty ended in another state."}}, "run_times": {"relaxation_and_ground_state": ["The learned potential PET-OMat, first guess at the structure, which DFT may not use (10 atoms): 9 s on 4 vCPUs (AMD EPYC).", "r²SCAN+rVV10 single point, 2 runs (10 atoms): 21 s (32 k-points, spin-polarised) and 25 s (96 k-points, light settings) on 4 vCPUs (Intel Xeon).", "r²SCAN+rVV10 single point, 15 runs: from 14 s (10 atoms, 128 k-points, spin-polarised, light settings) to 2.2 min (20 atoms, 128 k-points, spin-polarised) on 16 vCPUs (Intel Xeon), summing to 9.6 min.", "r²SCAN+rVV10 relaxation, 2 runs (10 atoms, 128 k-points, spin-polarised, 4 steps): 29 to 31 s each on 16 vCPUs (Intel Xeon).", "r²SCAN+rVV10 single point with band energies (20 atoms, 128 k-points, bands at 251 k-points, spin-polarised): 6.8 min on 16 vCPUs (Intel Xeon).", "r²SCAN+rVV10 single point with density of states (20 atoms, 30 k-points, 240-point k-mesh for the density of states, spin-polarised): 2.1 min on 16 vCPUs (Intel Xeon).", "r²SCAN+rVV10+SOC single point with density of states (20 atoms, 30 k-points, 240-point k-mesh for the density of states): 5.7 min on 16 vCPUs (Intel Xeon).", "Together these used 6.8 vCPU-hours."]}}